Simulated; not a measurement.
{"formula": "Rb2PuO2Br4", "space_group": "C2/m", "property": "band gap", "method": {"name": "HSE06, without phonons or spin–orbit coupling", "program": "dft", "known_error": "We have no test on such magnets, and in our tests on four magnetic dioxides of actinides HSE06 missed the measured gap by 0.3 eV on average."}, "notes": ["The least direct gap is taken within one spin.", "Spin–orbit coupling, which is left out, splits a partly filled f shell, and may change this gap markedly.", "Coordinates of k are in the reciprocal axes of the conventional cell.", "The remaining notes are on the crystal's structure and ground state.", "A partly filled 5f shell has several states in r²SCAN, and a calculation can end in one that is up to 0.1 eV per atom above the lowest, with another gap and another ranking of the magnetic orders.", "r²SCAN puts the filled 5f levels of plutonium too high and the empty ones too low, so the real gap may be much wider than r²SCAN's, as it was by 1.5 to 2 eV in our tests of three dioxides.", "r²SCAN+rVV10 can choose the wrong magnetic order, or give one to a crystal that really has none."], "caution": "Some of these results are doubtful; see the notes after them.", "structure": {"cell": {"a": 11.826, "b": 7.896, "c": 5.77, "beta": 89.28}, "sites": [["Rb", "4i", 0.3513, 0, 0.2605], ["Pu", "2a", 0, 0, 0], ["O", "4i", 0.1114, 0, 0.8016], ["Br", "8j", 0.1146, 0.258, 0.2423]], "relaxed_in": "r²SCAN+rVV10", "starting_structure": "a calculated one, made by putting other elements into a structure from the Materials Project or the Crystallography Open Database and relaxing it with the learned potential PET-OMat"}, "values": {"band_gap_eV": 2.12, "gap_type": "indirect", "valence_top_at": "zone-boundary point k = (0, 0, 0.5)", "conduction_bottom_at": "zone-boundary point k = (0.5, 0.5, 0)", "least_direct_gap_eV": 2.27, "least_direct_gap_at": "zone-boundary point k = (0, 0, 0.5)", "band_gap_with_spin_orbit_eV": null}, "ground_state": {"method": "r²SCAN+rVV10", "program": "dft", "energy_above_hull_meV_per_atom": 77, "band_gap_eV": 1.08, "band_gap_with_spin_orbit_eV": 1.02, "magnetic_order": "ferromagnetic", "kind_of_order_is_decided_in_this_method": false}, "notes_on_the_results": {"notes": ["Both edges belong to the majority spin.", "HSE06's state is the lower of two that were found with the d or f orbitals filled differently, by 2 meV per atom.", "HSE06 with spin–orbit coupling isn't set up here for magnets. The change that the coupling makes in r²SCAN+rVV10 would leave a gap of 2.05 eV, but what it does to this partly filled shell there needn't hold in HSE06.", "The remaining notes are on the crystal's structure and ground state.", "The ground state's moments on plutonium are the spins alone, without the orbital moments that spin–orbit coupling brings. The real moments on plutonium, and their order, may be quite different, or they may vanish.", "The magnetic order is undecided, since the lowest states are too close to rank with confidence.", "The magnetic order is in doubt, since the runs that ranked the orders may have filled the orbitals differently."]}, "run_times": {"this_property": ["HSE06 single point with band energies, 2 runs (9 atoms, 36 k-points, bands at 3 k-points, spin-polarised): 3.2 to 6.5 min each on 16 vCPUs (Intel Xeon).", "PBEsol+U single point, 3 runs (9 atoms, 12 k-points, spin-polarised): 9 to 27 s each on 4 vCPUs (Intel Xeon), summing to 48 s.", "PBEsol+U search for the lowest filling of the orbitals (9 atoms, 12 k-points, spin-polarised, light settings): 1.8 min on 4 vCPUs (Intel Xeon).", "Together these used 2.8 vCPU-hours."]}}